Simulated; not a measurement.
{"formula": "CaCo4As2", "space_group": "P4_2/mnm", "property": "magnetic ground state among collinear orders", "method": {"name": "r²SCAN", "program": "dft", "known_error": "On metals of V to Ni other than oxides and halides in our tests, it told rightly whether a magnet has a net moment or is an antiferromagnet in 82 of 96, made strong magnets' net moments 14% too large on average, and gave moments to 13 of 22 that have no magnetic order. Its competing phases and elements may have used any of our builds. Put on one zero, their energies agreed within 0.13 meV per atom in nine of ten, but about one magnetic run in fifty ended in another state."}, "notes": ["The moments are spins alone, and a site's is that within a sphere whose radius is about 0.4 of its atom's shortest bond.", "Moments that are too large can reverse the polarisation's sign, as they do in iron.", "r²SCAN puts the magnetic metals Cr, Fe and Co too low in energy beside many of their compounds, so one that has been made can seem unstable, most of all where that element is among its competing phases.", "In our tests r²SCAN made most magnetic metals' net moments too large, a few by over half. A weak moment can be several times too large, and even a large one may not be real."], "caution": "Some of these results are doubtful; see the notes after them.", "structure": {"cell": {"a": 7.248, "c": 3.816}, "sites": [["Ca", "2a", 0, 0, 0], ["Co", "8i", 0.1449, 0.5844, 0], ["As", "4f", 0.2829, 0.2829, 0]], "relaxed_in": "r²SCAN", "starting_structure": "a calculated one from the Alexandria database"}, "values": {"magnetic_order": "ferromagnetic", "kind_of_order_is_decided_in_this_method": true, "net_moment_μB_per_formula_unit": 6.56, "magnetisation_T": 0.76, "site_moments_μB": {"Co": 1.73}, "spin_polarisation_at_fermi_level_percent": -39, "list_of_orders": [{"order": "parallel spins", "energy_meV_per_magnetic_atom": 0}, {"order": "spins opposed in none of the Co–Co pairs at 2.44 Å, none at 2.57 Å, all at 2.78 Å and all at 4.50 Å", "energy_meV_per_magnetic_atom": 23}, {"order": "spins opposed in none of the Co–Co pairs at 2.44 Å, none at 2.57 Å, half at 2.78 Å and half at 4.50 Å", "energy_meV_per_magnetic_atom": 31}, {"order": "spins opposed in none of the Co–Co pairs at 2.44 Å, half at 2.57 Å, none at 2.78 Å and none at 4.50 Å", "energy_meV_per_magnetic_atom": 55}, {"order": "spins opposed in all of the Co–Co pairs at 2.44 Å, half at 2.57 Å, none at 2.78 Å and none at 4.50 Å (1.4 μB on Co)", "energy_meV_per_magnetic_atom": 104}]}, "ground_state": {"method": "r²SCAN", "program": "dft", "energy_above_hull_meV_per_atom": 99}, "notes_on_the_results": {"notes": ["By their coarse meshes of k-points, the list's energies can be several meV off.", "The polarisation is averaged over about 0.1 eV, and is negative since it favours the minority spin.", "This is the lowest state found from 18 collinear starts. The list's distances and energies, per Co, are from rougher runs with fewer k-points, on the structure relaxed from parallel spins. With the two compared states relaxed and with the full k-points, the best other state lies 17.1 meV per Co higher. The list leaves out further states, from +63 up.", "The best other state, which lay at +23 meV per Co in the rougher runs, has relaxed into a structure that differs from the ground state's by a strain of up to 2.0% and shifts of up to 0.05 Å. A start with parallel spins that is relaxed from there reaches no clearly lower form."]}}